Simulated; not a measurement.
{"material": "amorphous SiO₂/largely crystalline HfO₂ with an oxide layer of 75% Ti and 25% Pr", "family": "dipole layers between amorphous silica and largely crystalline hafnia", "design": {"dopant": "Ti", "codopant": "Pr", "share": 25}, "added_cations_1e14_per_cm2": {"Pr": 1.81, "Ti": 5.44}, "method": "Learned potentials made this structure. NEP89 quenched the two films, and PET-MAD relaxed them, and then, with every mass set to 25 u, melted the middle of the stack at 5000 K, held it at 3200 K for 4.5 ps, cooled it to 1400 K in 9 ps and then to 100 K, and relaxed it. r²SCAN in our DFT code at 500 eV (PAW, Γ point, dipole correction) then relaxed it for up to 12 steps, towards 0.12 eV/Å. Atoms tagged 0 stayed where the potentials put them, and those tagged 2 moved as one body. The undoped stacks' and crystalline oxides' values were calculated beforehand in our DFT code, with the same PAW files. A threshold shift is the vacuum step of a blank, which is the same stack with a layer of HfO₂, less this stack's. The learned potential is poor for open 4f shells, so it melted La in place of Pr, and only the DFT relaxation tells the two apart. There Pr is trivalent, with its 4f electrons held in the core, so their levels are left out of the gap.", "check_against_measurements": "This method missed its check: for six elements, differences between mean shifts were 0.32 V off, where 0.25 was allowed and predicting no change gives 0.44. That supports a large change's direction, and not its size. The other quantities are unchecked. No measured shift was compared for Pr. Measured with Ti alone, in other stacks: about +0.25 V for 1 nm of its oxide (Maeng et al., Applied Physics Letters 96, 082905, 2010).", "limits": "There is no silicon channel, gate metal or fixed charge, and the layer was put at the interface by hand. The potentials have no explicit long-range electrostatics. PET-MAD's energies favour large dipoles more than r²SCAN's do, so it probably exaggerates differences between layers. The slab's free faces can set its gap. The melt's height is fixed by an assumed volume for each oxide, which the added thickness mostly repeats.", "note": "This is one small glass. Its step scatters from glass to glass by 0.6 to 1.2 V, depending on the layer, so only the mean of many is a prediction. A state's shares are as our DFT code divides it among the atoms, and another division would give other shares.", "caution": "Some of these results are doubtful; see the notes after them.", "zero_of_the_shifts": "The blank only adds HfO₂ to HfO₂, which should shift nothing, yet its vacuum step lies 0.26 ± 0.05 V from that of the stack with no layer, for an unknown cause. So the zero of these shifts is unsure by about that much, and those from the blank were mostly more negative than the measured ones. This layer's mean shift is negative from the blank and positive from the stack with no layer, so the calculation doesn't show which way it moves a threshold.", "threshold_shift_of_all_cells_V": {"mean": -0.144, "standard_error": 0.068, "cells": 127, "mean_from_the_stack_with_no_layer": 0.122}, "r2SCAN": {"vacuum_step_hafnia_less_silica_eV": -1.353, "slab_gap_eV": 3.508, "highest_filled_state_shares": {"O": 0.95, "Si": 0.0, "Hf": 0.04, "Ti": 0.0, "Pr": 0.0}, "lowest_empty_state_shares": {"O": 0.22, "Si": 0.01, "Hf": 0.06, "Ti": 0.72, "Pr": 0.0}, "threshold_shift_V": -0.27, "largest_force_left_eV_per_angstrom": 0.533, "dopants": {"Pr": {"effective_coordination_number": 5.86, "oxygen_bond_angstrom": 2.443, "share_of_its_oxygens_on_Si": 0.15, "share_of_its_oxygens_on_Hf": 0.69}, "Ti": {"effective_coordination_number": 4.1, "oxygen_bond_angstrom": 1.849, "share_of_its_oxygens_on_Si": 0.33, "share_of_its_oxygens_on_Hf": 0.58}}, "Si_O_Si_bridges": 44, "oxygens_on_one_Si": 9, "O_O_bonds": 0}, "structure_from_the_learned_potentials": {"cell_angstrom": [10.5, 10.5, 29.0], "elements": "O Si O Si O O O Si Si Si Si O O O O O O O Si O O O O O O O O Si Si O O O Si Si Si Si O O O O O Si O Si Si O O Si O O O Si Si Si O O Si O O O O O O O O O O Si Si O O Si O O O O Hf O Hf O Hf O O O O O O O Hf O O O O Hf O Hf Hf Hf Hf Hf O O O O O O O O Hf Hf O O O O O O O O Hf Hf O O Hf O Hf O O Hf O Hf O Hf O O Hf O Hf O Hf Hf O Hf O O Ti O Ti O Pr O O O Ti O O O Ti O O O Ti O Pr O O Ti O", "tags": "11100011011101111000110011011101001011001111000111100000000100000100000112211211111112122112122122112222121111211122211212222222211211212212112211111111111111111111111", "positions_angstrom": [[10.112, 2.974, 10.714], [3.866, 2.507, 11.849], [6.933, 2.432, 9.967], [8.991, 2.382, 6.334], [5.299, 9.043, 7.233], [9.316, 6.219, 5.248], [2.998, 1.447, 12.848], [9.394, 1.531, 11.033], [4.609, 7.704, 7.816], [2.329, 5.374, 12.196], [6.699, 2.512, 11.6], [1.859, 10.228, 9.935], [9.418, 9.768, 7.596], [10.463, 0.44, 11.571], [7.054, 5.328, 9.678], [2.956, 6.549, 11.229], [4.352, 5.212, 9.417], [3.86, 3.095, 8.121], [1.38, 1.75, 6.693], [6.755, 5.609, 5.241], [3.164, 3.964, 12.281], [4.556, 7.843, 9.485], [10.026, 8.776, 5.247], [5.055, 3.831, 5.982], [5.333, 3.643, 11.12], [8.958, 0.861, 9.616], [8.08, 2.36, 7.688], [4.339, 7.398, 11.057], [0.316, 4.403, 10.324], [9.264, 6.627, 15.605], [10.437, 7.407, 7.446], [7.172, 3.659, 12.701], [5.292, 5.45, 5.914], [2.692, 6.386, 6.265], [2.702, 0.945, 9.358], [8.342, 5.941, 8.874], [5.503, 6.268, 11.487], [9.707, 5.387, 9.613], [0.071, 2.704, 6.606], [8.96, 0.892, 5.63], [1.756, 4.234, 9.524], [0.702, 9.656, 10.856], [5.576, 2.268, 15.074], [0.292, 9.706, 15.313], [9.948, 10.167, 6.097], [8.339, 5.241, 7.433], [8.464, 3.611, 5.415], [7.636, 1.451, 8.916], [3.189, 9.897, 14.6], [1.51, 9.106, 12.149], [4.662, 8.353, 12.338], [4.161, 2.634, 6.599], [5.199, 0.071, 7.748], [8.218, 5.172, 5.814], [0.951, 0.298, 6.095], [2.693, 2.35, 5.928], [10.4, 7.28, 5.815], [2.547, 5.174, 7.358], [3.906, 0.121, 8.726], [10.285, 8.69, 9.908], [8.208, 7.57, 8.715], [5.4, 6.366, 7.281], [3.919, 6.022, 5.231], [6.625, 0.3, 8.456], [1.715, 1.569, 8.256], [3.25, 2.017, 10.424], [4.995, 1.237, 6.622], [9.597, 8.398, 8.446], [3.162, 4.442, 8.686], [3.12, 7.67, 7.159], [1.366, 6.71, 5.413], [5.641, 5.051, 10.395], [7.861, 7.818, 17.674], [1.757, 9.772, 23.765], [1.758, 6.275, 23.769], [5.376, 7.958, 18.162], [3.952, 4.626, 19.598], [1.755, 2.772, 23.765], [2.72, 8.248, 15.883], [2.26, 4.189, 18.572], [8.952, 1.02, 19.587], [5.314, 6.276, 20.138], [8.006, 2.846, 19.676], [8.006, 9.629, 19.665], [8.065, 1.532, 11.971], [4.162, 4.525, 21.756], [5.078, 0.662, 17.9], [9.412, 4.53, 21.754], [2.908, 8.023, 23.341], [10.453, 0.931, 18.321], [5.355, 9.766, 20.072], [9.415, 8.022, 21.756], [2.824, 6.393, 19.771], [2.904, 1.023, 23.338], [6.683, 1.025, 21.952], [1.331, 6.35, 18.414], [0.322, 9.773, 22.236], [5.573, 6.274, 22.24], [4.006, 8.075, 19.637], [9.231, 8.006, 19.649], [9.409, 1.029, 21.753], [1.437, 4.525, 21.951], [9.448, 9.777, 23.704], [9.446, 2.777, 23.705], [0.088, 6.295, 20.158], [9.45, 6.274, 23.711], [9.247, 9.489, 15.623], [0.004, 9.723, 20.18], [1.284, 9.909, 18.588], [9.088, 4.574, 19.64], [6.687, 4.526, 21.95], [0.085, 2.955, 19.97], [7.729, 0.913, 17.947], [0.196, 8.079, 18.267], [4.158, 1.024, 21.755], [7.009, 6.274, 23.768], [4.199, 9.775, 23.713], [7.987, 6.34, 19.911], [6.568, 9.739, 18.113], [8.154, 1.025, 23.337], [0.567, 0.415, 14.287], [4.199, 6.272, 23.709], [8.158, 8.024, 23.34], [1.442, 8.024, 21.949], [2.905, 4.522, 23.339], [7.006, 2.776, 23.766], [6.689, 8.023, 21.951], [5.569, 2.776, 22.239], [7.008, 9.773, 23.766], [9.384, 4.54, 16.276], [7.744, 3.674, 15.561], [5.57, 9.773, 22.24], [7.828, 4.784, 17.858], [6.635, 9.537, 16.08], [0.319, 2.775, 22.236], [5.152, 4.835, 18.021], [8.156, 4.525, 23.339], [1.433, 1.024, 21.949], [4.057, 0.888, 19.604], [0.321, 6.275, 22.24], [4.869, 2.769, 19.931], [6.546, 6.293, 18.467], [4.164, 8.03, 21.758], [4.196, 2.774, 23.708], [6.421, 3.727, 14.331], [5.365, 1.675, 12.25], [0.719, 6.28, 14.737], [0.928, 8.299, 14.704], [6.435, 2.75, 17.582], [10.261, 5.143, 18.042], [7.038, 7.795, 14.187], [1.358, 9.865, 16.532], [5.459, 7.068, 13.739], [0.8, 5.116, 11.698], [2.804, 9.734, 19.928], [2.756, 8.203, 17.904], [1.016, 2.687, 18.328], [0.072, 2.989, 16.853], [2.194, 6.082, 13.645], [0.082, 4.658, 14.674], [2.031, 10.495, 13.296], [2.388, 1.369, 18.556], [5.406, 0.075, 14.351], [1.719, 6.413, 16.306], [4.461, 7.694, 15.106], [8.066, 8.136, 15.772], [5.561, 5.331, 14.307]]}, "structure_after_r2SCAN": {"cell_angstrom": [10.5, 10.5, 29.0], "elements": "O Si O Si O O O Si Si Si Si O O O O O O O Si O O O O O O O O Si Si O O O Si Si Si Si O O O O O Si O Si Si O O Si O O O Si Si Si O O Si O O O O O O O O O O Si Si O O Si O O O O Hf O Hf O Hf O O O O O O O Hf O O O O Hf O Hf Hf Hf Hf Hf O O O O O O O O Hf Hf O O O O O O O O Hf Hf O O Hf O Hf O O Hf O Hf O Hf O O Hf O Hf O Hf Hf O Hf O O Ti O Ti O Pr O O O Ti O O O Ti O O O Ti O Pr O O Ti O", "tags": "11100011011101111000110011011101001011001111000111100000000100000100000112211211111112122112122122112222121111211122211212222222211211212212112211111111111111111111111", "positions_angstrom": [[10.114, 3.027, 10.624], [3.874, 2.587, 11.823], [6.882, 2.437, 10.015], [8.991, 2.382, 6.334], [5.299, 9.043, 7.233], [9.316, 6.219, 5.248], [2.984, 1.514, 12.831], [9.389, 1.625, 11.019], [4.609, 7.704, 7.816], [2.278, 5.379, 12.246], [6.696, 2.624, 11.67], [1.908, 10.246, 10.026], [9.418, 9.768, 7.596], [10.495, 0.555, 11.536], [7.087, 5.267, 9.663], [2.909, 6.5, 11.244], [4.352, 5.229, 9.375], [3.86, 3.095, 8.121], [1.38, 1.75, 6.693], [6.755, 5.609, 5.241], [3.148, 3.999, 12.331], [4.456, 7.879, 9.467], [10.026, 8.776, 5.247], [5.055, 3.831, 5.982], [5.316, 3.73, 11.144], [8.901, 0.884, 9.661], [8.08, 2.36, 7.688], [4.268, 7.384, 11.034], [0.326, 4.455, 10.307], [8.09, 7.461, 16.021], [10.437, 7.407, 7.446], [7.04, 3.77, 12.843], [5.292, 5.45, 5.914], [2.692, 6.386, 6.265], [2.712, 0.957, 9.366], [8.342, 5.941, 8.874], [5.535, 6.393, 11.317], [9.735, 5.453, 9.603], [0.071, 2.704, 6.606], [8.96, 0.892, 5.63], [1.767, 4.259, 9.536], [0.677, 9.702, 10.87], [5.158, 3.038, 15.071], [-0.137, 10.266, 15.293], [9.948, 10.167, 6.097], [8.339, 5.241, 7.433], [8.464, 3.611, 5.415], [7.595, 1.482, 8.937], [2.837, 10.272, 14.745], [1.351, 9.167, 12.251], [4.358, 8.372, 12.336], [4.161, 2.634, 6.599], [5.199, 0.071, 7.748], [8.218, 5.172, 5.814], [0.951, 0.298, 6.095], [2.693, 2.35, 5.928], [10.4, 7.28, 5.815], [2.547, 5.174, 7.358], [3.906, 0.121, 8.726], [10.288, 8.732, 9.904], [8.208, 7.57, 8.715], [5.4, 6.366, 7.281], [3.919, 6.022, 5.231], [6.625, 0.3, 8.456], [1.715, 1.569, 8.256], [3.266, 2.059, 10.409], [4.995, 1.237, 6.622], [9.597, 8.398, 8.446], [3.162, 4.442, 8.686], [3.12, 7.67, 7.159], [1.366, 6.71, 5.413], [5.641, 5.112, 10.352], [7.205, 8.927, 18.018], [1.007, 10.782, 23.952], [1.008, 7.284, 23.956], [4.676, 8.965, 18.33], [3.307, 5.612, 19.802], [1.006, 3.782, 23.952], [2.252, 8.851, 16.186], [1.603, 5.186, 18.824], [8.31, 2.061, 19.765], [4.63, 7.286, 20.31], [7.251, 3.854, 19.836], [7.316, 10.686, 19.965], [8.123, 1.746, 12.021], [3.412, 5.535, 21.943], [4.43, 1.715, 18.119], [8.662, 5.54, 21.941], [2.158, 9.033, 23.528], [9.752, 1.955, 18.378], [4.613, 10.761, 20.265], [8.666, 9.032, 21.943], [2.117, 7.338, 20.102], [2.154, 2.033, 23.525], [5.933, 2.035, 22.139], [0.667, 7.255, 18.719], [-0.428, 10.782, 22.423], [4.823, 7.284, 22.427], [3.305, 9.035, 19.831], [8.513, 9.034, 19.82], [8.659, 2.039, 21.94], [0.687, 5.535, 22.138], [8.698, 10.786, 23.891], [8.696, 3.787, 23.892], [-0.637, 7.279, 20.336], [8.7, 7.284, 23.898], [8.793, 10.214, 15.537], [-0.682, 10.772, 20.312], [0.532, 10.928, 18.655], [8.368, 5.544, 19.838], [5.937, 5.536, 22.137], [-0.68, 3.88, 20.142], [7.08, 1.899, 18.164], [-0.478, 9.024, 18.456], [3.408, 2.034, 21.942], [6.259, 7.284, 23.955], [3.449, 10.785, 23.9], [7.286, 7.323, 20.102], [5.91, 10.762, 18.424], [7.404, 2.035, 23.524], [0.329, 0.817, 14.166], [3.449, 7.282, 23.896], [7.408, 9.033, 23.527], [0.692, 9.034, 22.136], [2.155, 5.532, 23.526], [6.256, 3.786, 23.954], [5.939, 9.033, 22.138], [4.819, 3.785, 22.426], [6.258, 10.783, 23.953], [8.762, 5.567, 16.455], [7.307, 4.412, 15.794], [4.82, 10.783, 22.427], [7.182, 5.783, 18.01], [6.056, 10.518, 16.379], [-0.431, 3.785, 22.423], [4.514, 5.812, 18.225], [7.406, 5.535, 23.526], [0.683, 2.034, 22.136], [3.33, 1.903, 19.755], [-0.429, 7.285, 22.427], [4.168, 3.762, 20.155], [5.885, 7.302, 18.644], [3.414, 9.04, 21.945], [3.446, 3.784, 23.895], [6.191, 4.313, 14.358], [5.355, 1.755, 12.271], [0.74, 6.812, 14.688], [0.535, 8.793, 14.806], [5.807, 3.744, 17.723], [9.652, 5.921, 18.28], [6.251, 8.864, 14.45], [0.799, 10.527, 16.604], [4.942, 7.698, 14.019], [0.765, 5.099, 11.73], [2.086, 10.707, 19.932], [2.076, 8.864, 18.144], [0.334, 3.734, 18.42], [-0.297, 4.039, 16.812], [2.106, 6.079, 13.714], [-0.67, 5.844, 14.683], [1.795, 10.7, 13.288], [1.684, 2.387, 18.668], [4.96, 0.77, 14.522], [1.189, 7.038, 16.476], [3.808, 7.953, 15.408], [7.399, 9.109, 16.006], [5.441, 5.994, 14.207]]}, "notes_on_the_results": {"known_limit": "Where our DFT code holds a lanthanide's 4f shell in the core, it uses pslibrary's PAW files with an added f projector. That projector was set by agreement with VASP, so a repeat in VASP isn't wholly independent. "}, "run_times": ["melt and quench of 2 cells with the learned potential PET-MAD, 64 runs (167 atoms): 2,218 to 6,392 s each on 4 vCPUs (AMD EPYC, Intel Xeon).", "r²SCAN relaxation in our DFT code, 128 runs (167 atoms): 130 to 1,013 s each on 16 vCPUs (AMD EPYC, Intel Xeon).", "HSE06 single point in our DFT code, 4 runs (167 atoms): 500 to 757 s each on 16 vCPUs (AMD EPYC)."]}